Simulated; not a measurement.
{"step": "SiFI3* → SiI3* + F*", "face": "PtSi(011)", "about": "Part of a network of reactions for the thermal atomic layer deposition of PtSi on itself. The slab was cut from the crystal at rev-vdW-DF2's lattice (a = 5.657, b = 3.626, c = 5.967 Å), and is 8.2 Å thick, with its lowest 50% of atoms held and Si outermost. In rev-vdW-DF2 it had the lowest surface energy of 37 endings of 9 low-index faces that aren't polar, each in its smallest cell, at chemical potentials midway between those of the film's equilibria with its two neighbouring solids. In rev-vdW-DF2's tests of this slab with Cl, CO and an adatom, a finer k-mesh than the energies' moved an energy of adsorption by up to 0.02 eV (1.4%), and more held layers by 0.11 eV (9.7%), where the percentages are of those energies' mean size.", "method": "Plane-wave PAW DFT in our DFT code. rev-vdW-DF2 made the structures and vibrations, from starts that learned potentials proposed, and r²SCAN+rVV10, optB88-vdW and RPBE are single points on those structures. optB88-vdW is close kin to rev-vdW-DF2, so their agreement shows little, and RPBE has no dispersion, so it binds large fragments too weakly. A star marks what is adsorbed. Each fragment is alone in its cell on a clean face, where a film that grows is crowded and rough. Energies are electronic, with no zero-point energy unless they say so. The slab is Pt48Si48, with its lowest 48 atoms held, in a cell of 1.58 nm² by 27.5 Å, with a dipole correction. Its k-mesh is 2×2 shifted for structures and 2×2 shifted for energies, which are extrapolated from a Gaussian smearing of 0.2 eV. Each energy had a search for lower electronic states. rev-vdW-DF2's also tested for a magnet, and the other methods have spin only where it found one. Wavenumbers are with the slab held still, so by the reduced mass the stretch of a bond to one of its atoms is too low, by up to about half where that atom is much the lighter. Reactants and products are each at their lowest found, and apart, from runs that aren't among those timed here. For a metal complex that any cycle doses, a whole silane, H2, O2, O3 and N2O, that is only among the forms in which it lands from the gas. Free molecules and solids were relaxed in rev-vdW-DF2 too, in cells and meshes of their own, and each method has one cutoff for them and the slab. Atoms count as bonded within 1.22 times the sum of their covalent radii plus 0.1 Å, and hollows of different stacking aren't told apart.", "search": "The learned potential PET-MAD began 36 scans and 80 guesses with the bonds half made, and refined the lowest. Another learned potential climbed from 32 copies of the lowest tops. DFT tried 1 of the lowest paths, and a lower one may exist. Moves between sites and conformers are taken to be faster than the step. One calculator jumped between all these structures, which is the likely cause of any warning on its trajectory's energy.", "known_errors": ["Against 15 barriers of small molecules on Ru, Rh, Ir and NiAl, derived from measurements (three are those of functionals that match molecular beams, one of them RPBE), the mean absolute error was 0.41 eV (46% of the mean size) in rev-vdW-DF2, 0.50 (55%) in r²SCAN+rVV10, 0.35 (39%) in optB88-vdW and 0.16 (18%) in RPBE. On average rev-vdW-DF2 put the 7 from the gas 0.56 eV (77%) too low, the 5 splittings on the surface 0.29 eV (31%) too low and the 3 recombinations 0.28 eV (22%) too high. In rev-vdW-DF2, 29 differences between them of over 0.2 eV (0.87 on average) were 58% off, and 86% had the right sign. So rev-vdW-DF2 missed our pass mark (0.2 eV and 25%, with differences under 50% off and 85% right in sign). RPBE met it. Trends between faces are barely tested. No measured case had a halogen, a precursor or a large ligand, or was on Mo or a silicide.", "A random 162 steps were searched again on PET-MAD alone, about three times as hard and from another seed. In rev-vdW-DF2 its top was over 0.1 eV lower (about 14% of a typical barrier) in 24, and that much higher in 11. Only 10 of the lower ones were converged saddles that lead to the products, and those were at most 0.5 eV lower.", "As a test of the program alone, VASP made r²SCAN+rVV10 single points on the same structures for 1099 steps of smaller fragments without spin. Its barriers differed from our DFT code's by a mean 0.004 eV (0.6% of their mean size), and by at most 0.03."], "outcome": "On the lowest proposed path DFT couldn't converge this step's saddle, so the barrier is only an estimate, which may be too high or too low. The top is no stationary point: DFT relaxed it with its reacting coordinates held where PET-MAD's path was highest, and with springs on any other bond within the adsorbate that was about to part. Its distances from the slab were held too, as a first relaxation slid away from that point or was otherwise unsound. ", "reaction_energy_eV": {"rev-vdW-DF2": -1.49, "r²SCAN+rVV10": -1.74, "optB88-vdW": -1.44, "RPBE": -1.47, "range": "0.30 eV, 20% of their mean size (0.30 eV without RPBE)", "signs": "agree"}, "in_rev-vdW-DF2": {"apart": {"SiFI3*": "no bond to the slab", "F*": "F to 1 Si", "SiI3*": "Si to 1 Si"}, "at_the_top": {"bonds_to_the_slab_Å": {"I5–Si(s)": [2.69]}, "own_bonds_Å": {"F1–Si2": 1.62, "Si2–I3": 2.52, "Si2–I4": 2.49, "Si2–I5": 2.63}, "bader_charge_e": -0.04, "bader_charges_e": {"F1": -0.85, "Si2": 1.63, "I3": -0.22, "I4": -0.34, "I5": -0.27}, "work_function_eV": {"clean": 5.07, "with_it": 4.82}, "largest_move_of_a_slab_atom_Å": 0.19, "wavenumbers_cm-1": "18i 17 19 24 30 51 55 63 89 144 152 174 314 381 809", "structure_Å": "F1 0.00 0.00 4.80; Si2 0.33 0.43 3.28; I3 1.85 -1.28 2.23; I4 0.95 2.84 3.40; I5 -2.14 0.15 2.39; Si(s) -1.46 -0.19 -0.19"}}, "notes": ["SiFI3* is taken as it lands from the gas, with no full bond from its Si to the slab. A form with one may be much lower, and may be the one in which it lands on another face.", "Past the top further bonds part, to give SiI2* + F* + I*, so the path doesn't end at the equation's products, and any backward rate follows only from detailed balance.", "In RPBE the reactant lies above the free molecule at this structure, so that method's rates here mean little."], "doubts": ["Some of these results are doubtful; see the notes after them."], "notes_on_the_results": {"doubts": ["SiFI3* has a pose 1.12 eV lower in rev-vdW-DF2 that counts as broken, though its Si–I distance is only 3.21 Å, so its energy depends on where a bond is taken to end.", "SiI3* has a pose 0.46 eV lower in rev-vdW-DF2 that counts as broken, though its Si–I distance is only 3.31 Å, so its energy depends on where a bond is taken to end."]}, "run_times": ["a search for a fragment's poses with the learned potential PET-MAD (101 atoms): 655 s on 16 vCPUs (AMD EPYC).", "a search for a step's saddles with the learned potential PET-MAD (101 atoms): 3,253 s on 16 vCPUs (Intel Xeon).", "rev-vdW-DF2 search for a saddle and its ends in our DFT code, with the learned potential PET-MAD choosing the steps (101 atoms): 5,549 s on 16 vCPUs (AMD EPYC).", "rev-vdW-DF2 relaxation of a slab in our DFT code (96 atoms): 43 s on 16 vCPUs (AMD EPYC).", "rev-vdW-DF2 single point on a slab in our DFT code, with a search for lower electronic states, 3 runs (96 to 101 atoms): 36 to 480 s each on 16 vCPUs (AMD EPYC, Intel Xeon).", "r²SCAN+rVV10 single point on a slab in our DFT code, with a search for lower electronic states, 2 runs (96 to 101 atoms): 139 to 191 s each on 16 vCPUs (AMD EPYC).", "optB88-vdW single point on a slab in our DFT code, with a search for lower electronic states, 2 runs (96 to 101 atoms): 39 to 108 s each on 16 vCPUs (AMD EPYC, Intel Xeon).", "RPBE single point on a slab in our DFT code, with a search for lower electronic states, 2 runs (96 to 101 atoms): 25 to 48 s each on 16 vCPUs (AMD EPYC, Intel Xeon).", "searches for saddles and their ends with a learned potential, and not DFT (101 atoms): 15 s on one shared H100.", "rev-vdW-DF2 relaxation of a held top in our DFT code, with the learned potential PET-MAD choosing the steps (101 atoms): 122 s on 16 vCPUs (AMD EPYC).", "rev-vdW-DF2 force constants of an adsorbate by finite differences in our DFT code (101 atoms): 2,653 s on 16 vCPUs (Intel Xeon)."]}